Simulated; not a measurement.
{"formula": "Sc2IrAgGa4", "space_group": "Amm2", "property": "Bader charges", "method": {"name": "r²SCAN, with Bader's analysis of the density", "program": "our DFT code", "known_error": "In our tests on over 100 crystals, our DFT code's and VASP's mean charges of an element differed by 0.01 e in the median, and by about 0.3 e at most, in perchlorates, where our DFT code's match a calculation with all the electrons."}, "notes": ["Sites are numbered by element in the order of the structure's list, and are given only where an element's atoms differ by 0.05 e or more.", "A Bader charge is not an oxidation state: in a salt it's usually smaller, and in an alloy it also counts how the atoms share the space.", "Our own script averages the atoms' charges, and gives any maximum of the density on a bond between two like atoms of a non-metal or metalloid to those atoms.", "Electrons between the atoms, as in an electride, count as an atom's unless the density has a maximum there.", "The values leave out spin–orbit coupling."], "structure": {"cell": {"a": 6.511, "b": 4.248, "c": 9.866}, "sites": [["Sc", "2a", 0, 0, 0], ["Sc", "2b", 0.5, 0, 0.168], ["Ir", "2a", 0, 0, 0.2849], ["Ag", "2b", 0.5, 0, 0.8799], ["Ga", "4c", 0.1965, 0, 0.7083], ["Ga", "4c", 0.2957, 0, 0.4546]], "relaxed_in": "r²SCAN", "starting_structure": "a calculated one from the Open Quantum Materials Database"}, "values": {"mean_charges_e": {"Sc": 1.58, "Ir": -1.71, "Ag": -0.99, "Ga": -0.12}, "charges_of_unlike_sites_e": {"Sc1": 1.61, "Sc2": 1.56, "Ga1": -0.04, "Ga2": -0.19}, "mean_basin_volumes_Å3": {"Sc": 11.7, "Ir": 24.5, "Ag": 20.9, "Ga": 16.9}}, "ground_state": {"method": "r²SCAN", "program": "our DFT code", "energy_above_hull_meV_per_atom": 72, "magnetic_order": "none"}, "repeats": [{"of": "Bader's analysis", "report": ["The program critic2 divided VASP's r²SCAN density of our DFT code's structure among the atoms by Bader's method.", "Bader charges, in e, as each element's mean: Sc +1.57, Ir −1.69, Ag −0.99 and Ga −0.12.", "Where an element's atoms differ, their charges by site are: Sc1 +1.60, Sc2 +1.55, Ga1 −0.05 and Ga2 −0.19."]}], "run_times": {"this_property": ["Our DFT code, r²SCAN single point with Bader charges (8 atoms, 648 k-points): 49 s on 4 vCPUs (AMD EPYC)."]}}